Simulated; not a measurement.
{"formula": "Zr2Ti5NbCo2", "space_group": "P4/mbm", "property": "optical response and colour of a metal", "method": {"name": "r²SCAN", "program": "dft", "known_error": "In our tests on 21 metals, its reflectance near 633 nm missed the measured one by 4 percentage points in the median, but by 19 to 28 in copper, TiN and AuAl₂, and in an earlier test by 38 in VN."}, "notes": ["The spectrum is that of independent particles, without local fields or spin–orbit coupling. The free electrons' damping isn't calculated, but taken as 0.1 eV. The transitions between bands are smeared by 0.1 eV, and their lifetimes, which would smooth peaks and dips, are left out.", "A reflectance is a flat surface's at normal incidence, and the colour is that of its mirror reflection in daylight. They and ε are means over polarisations. The film is free-standing and has that mean ε, and the sunlight is AM1.5G. The sphere is far smaller than the wavelength, and a value for a range is a mean over photon energy. The dip is the lowest clear local minimum from 390 to 750 nm, and its place is only rough.", "The lowest plasmon is taken as the first energy at which ε₁ rises through zero with an ε₂ under 2, or under 5 if that zero is sharp. The strongest peak of energy loss can lie far higher. Over 8 eV ε₁ often grazes zero, so the plasmon can be many eV wide, and another zero could have counted. Its energy hasn't been tested against measurement.", "The remaining notes are on the crystal's structure and ground state.", "r²SCAN puts the magnetic metals Cr, Fe and Co too low in energy beside many of their compounds, so one that has been made can seem unstable, most of all where that element is among its competing phases."], "structure": {"cell": {"a": 10.544, "c": 3.063}, "sites": [["Zr", "4g", 0.1772, 0.6772, 0], ["Ti", "2c", 0, 0.5, 0.5], ["Ti", "8j", 0.0621, 0.2109, 0.5], ["Nb", "2a", 0, 0, 0], ["Co", "4g", 0.3753, 0.8753, 0]], "relaxed_in": "r²SCAN", "starting_structure": "a calculated one from the Alexandria database"}, "values": {"unscreened_plasma_energy_of_free_electrons_eV": 3.07, "least_unscreened_plasma_energy_over_polarisations_eV": 1.91, "polarisation_of_plasmon_and_onset": "along c", "lowest_plasmon_eV": 16.97, "interband_onset_eV": null, "reflectance_percent": {"450 nm": 55, "550 nm": 58, "633 nm": 61, "650 nm": 61}, "permittivity_at_633_nm": {"ε1": -2.3, "ε2": 28}, "dip_in_reflectance": {"wavelength_nm": 450, "reflectance_percent": 55}, "interband_ε2": {"0.5 eV": 95, "0.75 eV": 66, "1 eV": 52, "1.25 eV": 39, "1.5 eV": 31, "2 eV": 27, "3 eV": 20, "5 eV": 8.3}, "plasmonic_quality_−ε1/ε2_at_633_nm": 0.08, "colour_CIELAB": {"L*": 81, "a*": 0, "b*": 2, "C*": 2}, "sunlight_absorbed_by_an_opaque_piece_percent": 37, "daylight_through_a_10_nm_film_percent": 17, "width_of_hyperbolic_range_eV": 0.0, "absorption_of_a_small_sphere_in_water_um2_per_um3": {"400 to 700 nm": 12, "700 to 1350 nm": 3.9}, "mean_interband_ε2_from_800_to_2500_nm": 53}, "ground_state": {"method": "r²SCAN", "program": "dft", "energy_above_hull_meV_per_atom": 72, "magnetic_order": "none"}, "notes_on_the_results": {"notes": ["The free electrons' plasma energy is 3.07 eV (1.9 across c and 4.6 along c). The plasmon is given for light polarised along c, where the crystal conducts best. With the transitions between bands, the lowest plasmon lies at 16.97 eV, where that polarisation's ε₁ rises through zero and ε₂, with the free electrons' part, is 0.48.", "For light polarised along c, the ε₂ of the transitions between bands is already over 1 at 0.3 eV, the lowest energy that is looked at, so no onset is given. A clear window, in which it stays under 1 just above the plasmon, is looked for only where the plasmon lies under 5 eV.", "The absorption of a small sphere of it in water has no strong, clear peak between 0.5 and 5 eV, but rises to 61 μm² per μm³ by 5 eV. The sphere's plasmon needs ε₁ near −3.5 and a small ε₂.", "From 0.79 eV to 1.93 eV, ε₁ is negative for one polarisation and positive for another. But to count as hyperbolic it has to be larger in size than ε₂ in both, and no such range is 0.05 eV wide. Within that stretch it comes nearest at 1.52 eV, where ε is 4.2 + 32i across c and −17 + 29i along c."]}, "run_times": {"this_property": ["r²SCAN single point with independent-particle optics (20 atoms, 180 k-points, 90-point k-mesh for the optics, 335 bands, k·p interpolation between the k-points): 8.0 min on 4 vCPUs (Intel Xeon)."]}}